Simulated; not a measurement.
{"material": "ZrO2 with N on 1.56% of the anion sites and Cl on 1.56% of the anion sites, stress-free", "series": ["Fluorite oxides with 1 N on anion sites and 1 Cl on anion sites, in a cell of 32 formula units, stress-free: the host changes", "ZrO2 with 1 N on anion sites and 1 X on anion sites, in a cell of 32 formula units, stress-free: the element X changes", "ZrO2 with n N on anion sites and n Cl on anion sites, in a cell of 32 formula units, stress-free: the number n changes"], "method": "Plane-wave PAW DFT in our DFT code, with static nuclei, in a neutral periodic cell of 32 formula units, Zr32O62NCl. Structures were searched with the learned potential PET-MAD, which also proposed the steps, and relaxed on r²SCAN+rVV10's forces at the k-point (¼, ¼, ¼). Values in r²SCAN, PBEsol and LDA are each relaxed again in that functional, on its own lattice, and HSE06's are single points on the r²SCAN+rVV10 structures. Energies, gaps and charges are taken on four k-points that include Γ, after a search for lower electronic states, which also tries spin in the main method, and in the others if the gap is narrow. A gap is between the last filled and the first empty level there, a defect's included. The smooth cutoff is centred at 570 eV, or 510 eV in HSE06. The cell's edges are free and its angles held. The polar phase's long axis is a, its polar and spacer layers alternate along b, and its polar axis is c. Space groups are those of the pure oxides. The starting state was tested for a plateau by relaxing its atoms further, towards 0.001 eV/Å, and then its cell if they moved, and any fall of over 0.5 meV per formula unit was kept. The reversed states and any minimum on a route weren't tested so. Coordinations are Hoppe's effective ones, with their weighted bond lengths. The dopants' and vacancies' sites aren't searched again in the reversed state, so it can differ in energy. Uniform reversal is a climbing elastic band on which the rows of anions along c are held in step, as is the ions' net shift along a and b. The atoms are otherwise free. A barrier is its top over the starting state. That top wasn't tested for a second unstable direction, so a lower way may lie beside it. The polarisation is half the charge that a reversal moves along c, by Berry phases. Those phases, and the images' and the reversed state's energies, are at (¼, ¼, ¼). The steepest slope is the field along c at which the band's own path would run downhill throughout. Nothing is relaxed in a field, so it only estimates the intrinsic coercive field. Real films switch by nuclei and moving walls, at lower fields. The free path holds no atoms, and its barrier depends on the cell's size. It was searched with PET-MAD, on which its way between the saddles rests. The other methods have only the saddle that is highest in the main one.", "known_errors": ["The checks against measurements give mean differences, for r²SCAN+rVV10 unless another method is named. Our marks were set beforehand. A value's is in brackets, and changes between compositions or stresses have to be within 50% of their size, with 80% going the right way.", "The polarisation by the tetragonal route, against spontaneous ones inferred from Y-doped HfO2 films: 12% off on 3 values (mark 20%). This met our marks.", "That polarisation, against √3 times the remanent one of (111) HfO2 films with Ce, Y or Zr: 2.1 times as large on 5 values (mark 20%); the changes are 46% off; 2 of 2 go the right way. This missed our marks. A remanent value counts only the part of a film that is polar and switches.", "The steepest slope of a uniform reversal's energy against its polarisation, on the route where it's least, against the coercive fields along c of (111) HfO2 films with Ce, Y or Zr: 7.7 times as large on 5 values (mark 50%). This missed our marks. Films switch by nuclei and moving walls.", "Barriers have no measured values. Other dopants weren't checked, nor the effects of vacancies or strain.", "VASP's r²SCAN+rVV10 differs by 4% on 22 barriers (of 74 meV per formula unit on average).", "In undoped crystals, on 24 barriers (of 106 meV per formula unit on average), the differences from the RPA are 5% for r²SCAN+rVV10, 7% for r²SCAN, 5% for PBEsol, 9% for LDA and 12% for HSE06.", "The free path is searched twice, the second time harder, and the lower sound one is kept. ", "Our DFT code warns that the Berry phases' mesh is coarse, but 2×2×4 k-points changed 15 polarisations by 0.3% at most.", "Another quasi-random arrangement of the dopants changed 48 uniform barriers by 11% on average, and 37 meV per formula unit at most."], "doubts": ["Some of these results are doubtful; see the notes after them."], "starting_state": {"r²SCAN+rVV10": {"a_b_c_A": [5.288, 5.08, 5.1], "volume_per_cation_site_A3": 34.24, "by_element": {"Zr": {"coordination": 6.7, "bond_A": 2.15, "bader_charge_e": 2.68}, "O": {"coordination": 3.4, "bond_A": 2.149, "bader_charge_e": -1.34}, "N": {"coordination": 3.8, "bond_A": 2.108, "bader_charge_e": -1.66}, "Cl": {"coordination": 3.1, "bond_A": 2.476, "bader_charge_e": -0.7}}, "mean_anion_shifts_from_fluorite_A": {"tetragonal_along_a": 0.361, "polar_along_c": 0.294, "antipolar_along_c": 0.291}}, "gap_eV": {"r²SCAN+rVV10": 4.11, "HSE06": 5.12}}, "uniform_reversal": {"by the tetragonal structure": {"motion": "The threefold oxygens go back through their fluorite sites, and the same layers end polar.", "barrier_meV_per_formula_unit": {"r²SCAN+rVV10": 48.4, "r²SCAN": 48.8, "PBEsol": 46.4, "LDA": 43.4, "HSE06": 49.9}, "polarisation_uC_per_cm2": {"r²SCAN+rVV10": 52.4, "r²SCAN": 50.4, "PBEsol": 53.2, "LDA": 55.2}, "steepest_slope_as_a_field_there_and_back_MV_per_cm": {"r²SCAN+rVV10": [11.0, 10.4], "r²SCAN": [10.0, 9.3], "PBEsol": [11.3, 10.7], "LDA": [10.9, 10.4]}, "reversed_state's_energy_meV_per_formula_unit": {"r²SCAN+rVV10": 3.6, "r²SCAN": 3.3, "PBEsol": 3.3, "LDA": 3.5}, "r²SCAN+rVV10": {"band": "It began as a straight one by the undistorted tetragonal structure, since a band by way of the relaxed tetragonal minimum was higher.", "anions'_mean_travel_against_the_cations_A": 0.584, "effective_charge_of_an_anion_over_that_travel_e": -1.92, "images": {"charge_switched_uC_per_cm2": [0.0, 7.4, 14.6, 22.4, 33.6, 46.1, 51.7, 58.8, 70.7, 81.9, 90.2, 97.5, 104.9], "energy_meV_per_formula_unit": [0.0, 7.0, 22.5, 38.9, 47.5, 46.3, 48.4, 46.6, 48.0, 41.5, 25.6, 10.4, 3.6], "largest_force_left_eV_per_A": 0.05}}, "top": {"r²SCAN+rVV10": {"a_b_c_A": [5.241, 5.107, 5.105], "volume_per_cation_site_A3": 34.16, "by_element": {"Zr": {"coordination": 6.4, "bond_A": 2.148, "bader_charge_e": 2.68}, "O": {"coordination": 3.2, "bond_A": 2.148, "bader_charge_e": -1.35}, "N": {"coordination": 3.8, "bond_A": 2.103, "bader_charge_e": -1.69}, "Cl": {"coordination": 3.8, "bond_A": 2.512, "bader_charge_e": -0.7}}, "mean_anion_shifts_from_fluorite_A": {"tetragonal_along_a": 0.281, "polar_along_c": 0.005, "antipolar_along_c": 0.0}}, "gap_eV": {"r²SCAN+rVV10": 4.18, "HSE06": 5.21}}}, "with the layers changing roles": {"motion": "The spacer layers turn polar as the polar ones turn into spacers. Halfway is the Pbcn structure, or the tetragonal one where the antipolar shift vanishes.", "barrier_meV_per_formula_unit": {"r²SCAN+rVV10": 98.2, "r²SCAN": 69.8, "HSE06": 55.9}, "HSE06_along_the_band": {"about": "The r²SCAN+rVV10 top is image 8, where the start is 0. HSE06 was run on each inner image whose r²SCAN+rVV10 energy over the start is positive and exceeds 80% of HSE06's at that top, and its highest counts as its top. Its own path wasn't relaxed.", "energy_by_image_meV_per_formula_unit": {"2": 24.4, "3": 43.5, "4": 50.6, "5": 49.8, "6": 47.1, "7": 44.4, "8": 43.7, "9": 55.9, "10": 49.1, "11": 35.3}}, "another_way": "In r²SCAN+rVV10 this band keeps an antipolar shift halfway, as the Pbcn structure does. A second band to the same state, begun by the tetragonal structure, has a barrier of 55.8 meV per formula unit. So this route's other values aren't for the lowest way to that state.", "polarisation_uC_per_cm2": {"r²SCAN+rVV10": 49.2, "r²SCAN": 46.7, "PBEsol": 49.8, "LDA": 52.0}, "steepest_slope_as_a_field_there_and_back_MV_per_cm": {"r²SCAN+rVV10": [12.8, 9.4], "r²SCAN": [10.8, 6.9]}, "reversed_state's_energy_meV_per_formula_unit": {"r²SCAN+rVV10": 38.8, "r²SCAN": 34.8, "PBEsol": 36.5, "LDA": 40.2}, "no_field": "In PBEsol and LDA the band takes another way, or is too irregular for one.", "antipolar_shift_near_halfway_A": {"r²SCAN+rVV10": 0.31, "r²SCAN": 0.32, "PBEsol": 0.03, "LDA": 0.02}, "r²SCAN+rVV10": {"anions'_mean_travel_against_the_cations_A": 0.54, "effective_charge_of_an_anion_over_that_travel_e": -1.95, "images": {"charge_switched_uC_per_cm2": [0.0, 10.0, 21.8, 32.8, 40.7, 45.3, 47.5, 50.8, 56.6, 60.8, 74.3, 87.7, 98.4], "energy_meV_per_formula_unit": [0.0, 10.9, 38.1, 67.6, 85.5, 92.7, 95.3, 96.8, 98.4, 92.1, 70.0, 46.7, 38.8], "largest_force_left_eV_per_A": 0.05}}, "top": {"r²SCAN+rVV10": {"a_b_c_A": [5.611, 5.048, 5.193], "volume_per_cation_site_A3": 36.77, "by_element": {"Zr": {"coordination": 5.6, "bond_A": 2.098, "bader_charge_e": 2.69}, "O": {"coordination": 2.9, "bond_A": 2.099, "bader_charge_e": -1.35}, "N": {"coordination": 2.9, "bond_A": 2.041, "bader_charge_e": -1.67}, "Cl": {"coordination": 3.7, "bond_A": 2.572, "bader_charge_e": -0.71}}, "mean_anion_shifts_from_fluorite_A": {"tetragonal_along_a": 0.51, "polar_along_c": -0.018, "antipolar_along_c": 0.32}}, "gap_eV": {"r²SCAN+rVV10": 4.39, "HSE06": 5.34}}}, "across the cation planes": {"motion": "The threefold oxygens go on through a plane of cations, by the Pbcm structure. That moves charge the opposite way to the other two routes.", "barrier_meV_per_formula_unit": {"r²SCAN+rVV10": 117.8, "r²SCAN": 128.9, "PBEsol": 122.5, "LDA": 120.4, "HSE06": 147.9}, "polarisation_uC_per_cm2": {"r²SCAN+rVV10": 64.3, "r²SCAN": 65.7, "PBEsol": 64.1, "LDA": 63.9}, "steepest_slope_as_a_field_there_and_back_MV_per_cm": {"r²SCAN+rVV10": [12.8, 12.6], "r²SCAN": [13.6, 13.4], "PBEsol": [13.5, 13.4], "LDA": [13.9, 13.7]}, "reversed_state's_energy_meV_per_formula_unit": {"r²SCAN+rVV10": 4.2, "r²SCAN": 4.4, "PBEsol": 4.2, "LDA": 4.2}, "r²SCAN+rVV10": {"anions'_mean_travel_against_the_cations_A": 0.685, "effective_charge_of_an_anion_over_that_travel_e": -2.01, "images": {"charge_switched_uC_per_cm2": [0.0, 8.6, 19.1, 31.6, 46.9, 64.8, 81.5, 96.5, 109.3, 119.9, 128.6], "energy_meV_per_formula_unit": [0.0, 7.8, 31.5, 65.7, 101.2, 117.9, 103.3, 69.5, 35.1, 11.9, 4.2], "largest_force_left_eV_per_A": 0.04}}, "top": {"r²SCAN+rVV10": {"a_b_c_A": [5.314, 5.024, 5.02], "volume_per_cation_site_A3": 33.51, "by_element": {"Zr": {"coordination": 6.1, "bond_A": 2.13, "bader_charge_e": 2.66}, "O": {"coordination": 3.1, "bond_A": 2.117, "bader_charge_e": -1.34}, "N": {"coordination": 3.9, "bond_A": 2.098, "bader_charge_e": -1.65}, "Cl": {"coordination": 3.5, "bond_A": 2.552, "bader_charge_e": -0.71}}, "mean_anion_shifts_from_fluorite_A": {"tetragonal_along_a": 0.371, "polar_along_c": 0.629, "antipolar_along_c": 0.629}}, "gap_eV": {"r²SCAN+rVV10": 4.08, "HSE06": 5.07}}}}, "easiest_uniform_route": {"r²SCAN+rVV10": "by the tetragonal structure", "r²SCAN": "by the tetragonal structure", "HSE06": "by the tetragonal structure", "note": "r²SCAN+rVV10 counts the second band with the layers changing roles. The other methods have only the first bands."}, "lowest_free_path_found": {"search": "PET-MAD relaxed 14 paths, towards 3 reversed states. The one that was kept, by its r²SCAN+rVV10 top, began as the route by the tetragonal structure, taken as a moving front. It has 2 high summits in PET-MAD, of which r²SCAN+rVV10 refined 1. No path began from the second, lower band with the layers changing roles, which might have led to a lower one.", "barrier_meV_per_formula_unit": {"r²SCAN+rVV10": 42.6, "r²SCAN": 40.9, "PBEsol": 39.6, "LDA": 33.2, "HSE06": 40.7}, "r²SCAN+rVV10": {"barrier_eV_per_cell": 1.36, "barrier_over_the_lowest_uniform_one": 0.88, "rows_of_oxygen_at_the_top": {"under a fifth of the way": 0, "on their way": 8, "over four fifths of the way": 0}}, "top": {"r²SCAN+rVV10": {"a_b_c_A": [5.246, 5.113, 5.116], "volume_per_cation_site_A3": 34.3, "by_element": {"Zr": {"coordination": 6.4, "bond_A": 2.144, "bader_charge_e": 2.68}, "O": {"coordination": 3.2, "bond_A": 2.145, "bader_charge_e": -1.35}, "N": {"coordination": 3.9, "bond_A": 2.114, "bader_charge_e": -1.7}, "Cl": {"coordination": 3.6, "bond_A": 2.544, "bader_charge_e": -0.7}}, "mean_anion_shifts_from_fluorite_A": {"tetragonal_along_a": 0.292, "polar_along_c": 0.033, "antipolar_along_c": -0.003}}, "gap_eV": {"r²SCAN+rVV10": 4.26, "HSE06": 5.3}}}, "changes": {"from": "ZrO2, stress-free", "the barrier to uniform reversal by the tetragonal structure, in meV per formula unit": {"r²SCAN+rVV10": 6.2, "r²SCAN": 8.0, "PBEsol": 4.9, "LDA": 4.4, "HSE06": 8.8, "methods_agree_on_the_sign": "yes"}, "the barrier to uniform reversal with the layers changing roles, in meV per formula unit": {"r²SCAN+rVV10": -10.9, "r²SCAN": -9.4, "HSE06": -3.6, "methods_agree_on_the_sign": "yes among these, but there is no value in PBEsol and LDA", "note": "The other case's record lists a doubt on this."}, "the barrier to uniform reversal across the cation planes, in meV per formula unit": {"r²SCAN+rVV10": -11.3, "r²SCAN": -13.5, "PBEsol": -12.3, "LDA": -10.3, "HSE06": -15.9, "methods_agree_on_the_sign": "yes"}, "the barrier on the lowest free path found, in meV per formula unit": {"r²SCAN+rVV10": 0.4, "r²SCAN": 0.1, "PBEsol": -2.0, "LDA": -5.1, "HSE06": -0.2, "methods_agree_on_the_sign": "too close to tell", "note": "The two paths differ in kind, as only one has its rows in step at its top."}, "the polarisation that reverses by the tetragonal structure, in μC/cm²": {"r²SCAN+rVV10": -1.3, "r²SCAN": -1.3, "PBEsol": -1.3, "LDA": -1.2, "methods_agree_on_the_sign": "yes"}, "the polarisation that reverses across the cation planes, in μC/cm²": {"r²SCAN+rVV10": -2.2, "r²SCAN": -2.1, "PBEsol": -2.1, "LDA": -2.2, "methods_agree_on_the_sign": "yes"}}, "r²SCAN+rVV10_structure_at_the_top_by_the_tetragonal_structure": {"cell_A": [[10.481, 0.0, 0.0], [0.0, 10.213, 0.0], [0.0, 0.0, 10.211]], "fractional_positions": {"Zr": "0.9967 0.9964 0.0247; 0.0043 0.0036 0.5147; 0.9957 0.2523 0.2687; 0.9977 0.2544 0.7655; 0.9956 0.5005 0.0216; 0.0003 0.5019 0.5169; 0.9986 0.7496 0.2693; 0.0040 0.7466 0.7722; 0.2545 0.0025 0.2666; 0.2464 0.9917 0.7605; 0.2357 0.2231 0.9934; 0.2525 0.2515 0.5156; 0.2313 0.5298 0.2963; 0.2517 0.4973 0.7707; 0.2545 0.7468 0.0193; 0.2436 0.7531 0.5204; 0.5016 0.9971 0.0182; 0.5015 0.9969 0.5205; 0.5081 0.2426 0.2760; 0.5007 0.2496 0.7657; 0.5078 0.5064 0.0122; 0.5016 0.4986 0.5210; 0.5029 0.7497 0.2699; 0.5016 0.7494 0.7660; 0.7513 0.9989 0.2711; 0.7541 0.9999 0.7686; 0.7463 0.2497 0.0180; 0.7528 0.2479 0.5208; 0.7466 0.4998 0.2706; 0.7541 0.5011 0.7688; 0.7512 0.7516 0.0183; 0.7538 0.7500 0.5214", "O": "0.1476 0.1205 0.1381; 0.1003 0.1323 0.3916; 0.1528 0.1251 0.6408; 0.0941 0.1177 0.8884; 0.0810 0.3749 0.1439; 0.1476 0.3796 0.3980; 0.0975 0.3781 0.6448; 0.1480 0.3662 0.8892; 0.1465 0.6277 0.1446; 0.1540 0.6305 0.6542; 0.1000 0.6190 0.8968; 0.0978 0.8751 0.1458; 0.1542 0.8887 0.3994; 0.0984 0.8767 0.6447; 0.1535 0.8687 0.8917; 0.4026 0.1214 0.1425; 0.3520 0.1292 0.3907; 0.4023 0.1242 0.6405; 0.3483 0.1113 0.8868; 0.4030 0.3752 0.3992; 0.3474 0.3727 0.6449; 0.4021 0.3695 0.8917; 0.4026 0.6304 0.1435; 0.3553 0.6348 0.4012; 0.4026 0.6202 0.6486; 0.3517 0.6178 0.8974; 0.3471 0.8756 0.1429; 0.4032 0.8806 0.3904; 0.3524 0.8730 0.6440; 0.4038 0.8663 0.8966; 0.6509 0.1254 0.1466; 0.6033 0.1170 0.3948; 0.6524 0.1233 0.6440; 0.5955 0.1298 0.8961; 0.5905 0.3752 0.1447; 0.6510 0.3670 0.3927; 0.6004 0.3738 0.6440; 0.6508 0.3820 0.8959; 0.6504 0.6249 0.1424; 0.5985 0.6187 0.3924; 0.6526 0.6247 0.6447; 0.6034 0.6317 0.8938; 0.5992 0.8748 0.1441; 0.6532 0.8692 0.3931; 0.6003 0.8734 0.6433; 0.6533 0.8801 0.8951; 0.8984 0.1253 0.1442; 0.8502 0.1247 0.3947; 0.9023 0.1246 0.6430; 0.8459 0.1259 0.8939; 0.8378 0.3760 0.1427; 0.8978 0.3766 0.3939; 0.8484 0.3719 0.6460; 0.8991 0.3759 0.8927; 0.8970 0.6263 0.1449; 0.8462 0.6249 0.3948; 0.9019 0.6233 0.6466; 0.8499 0.6263 0.8943; 0.8478 0.8777 0.1428; 0.9016 0.8772 0.3944; 0.8501 0.8735 0.6461; 0.9027 0.8735 0.8957", "N": "0.0998 0.6362 0.4025", "Cl": "0.3325 0.3755 0.1451"}}, "notes_on_the_results": {"doubts": ["In PBEsol the band with the layers changing roles settled on another way than in r²SCAN+rVV10, so its top (52.9 meV per formula unit) isn't counted as this route's barrier.", "In LDA the band with the layers changing roles settled on another way than in r²SCAN+rVV10, so its top (54.2 meV per formula unit) isn't counted as this route's barrier.", "In r²SCAN+rVV10 the band with the layers changing roles turns sharply at its highest image, which thus wasn't climbing when the band ended. So that barrier is only that image's height, and may be no saddle's."]}, "run_times": ["tighter r²SCAN+rVV10 relaxations of the phases in our DFT code, 4 runs (96 atoms): 53 to 69 s each on 8 vCPUs (AMD EPYC 9755, Intel Xeon 6975P-C).", "one route's r²SCAN+rVV10 relaxations and elastic bands in our DFT code, with starts and steps from PET-MAD, 5 runs (96 atoms): 613 to 931 s each on 8 vCPUs (AMD EPYC 9755, Intel Xeon 6975P-C).", "a search for paths with PET-MAD, and its r²SCAN+rVV10 saddles in our DFT code, 2 runs (96 atoms): 1,449 to 2,044 s each on 16 vCPUs (AMD EPYC 9755).", "r²SCAN+rVV10 single points in our DFT code, with a search for lower electronic states and Bader charges (96 atoms): 1,612 s on 8 vCPUs (AMD EPYC 9755).", "the phases, bands and saddle relaxed again in r²SCAN, in our DFT code, with steps from PET-MAD (96 atoms): 1,607 s on 8 vCPUs (AMD EPYC 9755).", "tighter r²SCAN relaxations of the phases in our DFT code (96 atoms): 203 s on 8 vCPUs (AMD EPYC 9755).", "r²SCAN single points in our DFT code, with a search for lower electronic states (96 atoms): 843 s on 8 vCPUs (AMD EPYC 9755).", "the phases, bands and saddle relaxed again in PBEsol, in our DFT code, with steps from PET-MAD (96 atoms): 1,791 s on 8 vCPUs (AMD EPYC 9755).", "tighter PBEsol relaxations of the phases in our DFT code (96 atoms): 168 s on 8 vCPUs (AMD EPYC 9755).", "PBEsol single points in our DFT code, with a search for lower electronic states (96 atoms): 170 s on 8 vCPUs (AMD EPYC 9755).", "the phases, bands and saddle relaxed again in LDA, in our DFT code, with steps from PET-MAD (96 atoms): 2,123 s on 8 vCPUs (AMD EPYC 9755).", "tighter LDA relaxations of the phases in our DFT code (96 atoms): 189 s on 8 vCPUs (AMD EPYC 9755).", "LDA single points in our DFT code, with a search for lower electronic states (96 atoms): 168 s on 8 vCPUs (AMD EPYC 9755).", "HSE06 single points in our DFT code, with a search for lower electronic states, 2 runs (96 atoms): 58 to 73 s each on one H100.", "r²SCAN+rVV10 single points in our DFT code, with a search for lower electronic states and Berry phases (96 atoms): 1,823 s on 8 vCPUs (AMD EPYC 9755).", "r²SCAN single points in our DFT code, with a search for lower electronic states and Berry phases (96 atoms): 2,015 s on 8 vCPUs (AMD EPYC 9755).", "PBEsol single points in our DFT code, with a search for lower electronic states and Berry phases (96 atoms): 506 s on 8 vCPUs (AMD EPYC 9755).", "LDA single points in our DFT code, with a search for lower electronic states and Berry phases (96 atoms): 450 s on 8 vCPUs (AMD EPYC 9755).", "r²SCAN+rVV10 single points in our DFT code, with a search for lower electronic states (96 atoms): 179 s on 8 vCPUs (AMD EPYC 9755)."]}